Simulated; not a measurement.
{"formula": "Mn3Cr3Se8", "space_group": "R-3m", "property": "relaxed structure and formation energy", "method": {"name": "r²SCAN", "program": "dft", "known_error": "On magnetic metals in our tests, it missed measured formation enthalpies by 0.08 eV per atom and volumes by 2% on average. Its competing phases and elements may have used any of our builds. Put on one zero, their energies agreed within 0.13 meV per atom in nine of ten, but about one magnetic run in fifty ended in another state."}, "notes": ["A learned potential took the relaxation's first steps, and DFT finished it. No distortion of lower symmetry was looked for, except any that an order of spins or orbitals brings, so the crystal may be unstable against one.", "The hull is built from a list of measured and predicted phases of these elements, in the same method. Most of those were relaxed by a learned potential and then loosely by DFT, which in a few left the potential's cell as it was.", "In our tests the cohesive energies of 22 transition metals missed by 0.4 eV per atom on average, and a compound carries its elements' errors in proportion.", "The states at the Fermi level are averaged over about 0.1 eV.", "A label such as Mn1 counts that element's sites, in the structure's order.", "Our list of phases has no other structure of this formula, so none was compared.", "Without a U, r²SCAN can turn an insulating sulfide or selenide with moments into a metal, as r²SCAN did GaV₄S₈ in our tests, though most such metals had no gap in HSE06 either.", "r²SCAN can give a metal moments that are too large, or that the real one lacks, and can choose the wrong order."], "caution": "Some of these results are doubtful; see the notes after them.", "values": {"formation_energy_eV_per_atom": -0.869, "energy_above_hull_meV_per_atom": 13, "cohesive_energy_eV_per_atom": 3.75, "band_gap_eV": 0.0, "states_at_fermi_level_per_eV_per_atom": 0.18, "unenhanced_sommerfeld_coefficient_mJ_per_K2_per_mol_of_atoms": 0.43, "density_g_per_cm3": 5.17, "volume_Å3_per_atom": 21.84, "magnetic_order": "ferromagnetic", "kind_of_order_is_decided_in_this_method": true, "net_moment_μB_per_formula_unit": 23.0, "dimensions_of_bonding": 3, "is_polar": false, "nearest_neighbours_Å": {"Mn–Se": 2.5, "Cr–Se": 2.56}, "neighbours": {"Mn1": "6 Se at 2.60 Å [MnSe₆ octahedron, angles 84 to 96°]", "Mn2": "4 Se (3 at 2.50 and 1 at 2.52 Å) [MnSe₄ tetrahedron]", "Cr": "6 Se at 2.56 Å [CrSe₆ octahedron, angles 85 to 95°]", "Se1": "1 Mn at 2.52 Å and 3 Cr at 2.56 Å", "Se2": "2 Mn at 2.50 and 2.60 Å and 2 Cr at 2.56 Å"}, "shortest_distances_of_other_pairs_Å": {"Cr–Cr": 3.78, "Mn–Cr": 3.78}, "lowest_mixture_of_other_formulas": [{"formula": "MnCr2Se4", "space_group": "Fd-3m", "share_of_atoms": 0.75, "formation_energy_eV_per_atom": -0.9, "structure_is_by_analogy": true}, {"formula": "MnSe", "space_group": "F-43m", "share_of_atoms": 0.143, "formation_energy_eV_per_atom": -0.94, "structure_is_from": "the Materials Project"}, {"formula": "MnSe2", "space_group": "P-3m1", "share_of_atoms": 0.107, "formation_energy_eV_per_atom": -0.675, "structure_is_by_analogy": true}], "energy_above_that_mixture_meV_per_atom": 13}, "structure": {"cell": {"a": 7.555, "c": 18.559}, "sites": [["Mn", "3a", 0, 0, 0], ["Mn", "6c", 0, 0, 0.3752], ["Cr", "9d", 0.5, 0, 0.5], ["Se", "6c", 0, 0, 0.2394], ["Se", "18h", 0.1539, 0.8461, 0.0883]], "relaxed_in": "r²SCAN", "before_relaxation": {"source": "a calculated one from the Alexandria database", "space_group": "R-3m", "cell": {"a": 7.576, "c": 18.543}, "sites": [["Mn", "3a", 0, 0, 0], ["Mn", "6c", 0, 0, 0.3753], ["Cr", "9d", 0.5, 0, 0.5], ["Se", "6c", 0, 0, 0.2394], ["Se", "18h", 0.1538, 0.8462, 0.088]]}}, "notes_on_the_results": {"notes": ["Through its 6 Se, Mn1 shares edges with 6 Cr, and corners with 6 Mn (Mn–Se–Mn 121°). Through its 4 Se, Mn2 shares corners with 3 Mn (Mn–Se–Mn 121°) and 9 Cr. Through its 6 Se, Cr shares edges with 2 Mn and 4 Cr, and corners with 6 Mn.", "The formation energy is relative to antiferromagnetic δ-Mn (lower in r²SCAN than its usual form), antiferromagnetic bcc Cr and trigonal Se.", "The MnSe in the mixture lies 40 meV per atom below its usual form, which is in space group Fm-3m (COD 1541251).", "The MnSe₂ in the mixture lies 46 meV per atom below a measured form, which is in space group Pa-3 (COD 1010097).", "The relaxed crystal is itself among the listed phases, one from Alexandria.", "The Mn ions lie on a symmetry axis and, by a rough count from the net moment, may have their d level partly filled, and no run started from a Jahn–Teller distortion that alternates from ion to ion. So r²SCAN could have missed a gap that needs such a distortion, or an order of the orbitals or charges.", "Its electrons could fill whole bands, but these overlap the next by at least 0.73 eV."]}, "run_times": {"relaxation_and_ground_state": ["The learned potential PET-OMat, first guess at the structure, which DFT may not use (14 atoms): 10 s on 4 vCPUs (AMD EPYC).", "r²SCAN single point (14 atoms, 3×3×3 k-mesh, spin-polarised): 12 s on 4 vCPUs (AMD EPYC).", "r²SCAN single point, 13 runs (spin-polarised): from 9 s (14 atoms, 196 k-points, light settings) to 38 s (28 atoms, 108 k-points, light settings) on 16 vCPUs (AMD EPYC), summing to 4.3 min.", "r²SCAN relaxation, 2 runs (14 atoms, 5×5×5 k-mesh, spin-polarised): 17 s (5 steps) and 24 s (4 steps) on 16 vCPUs (AMD EPYC).", "r²SCAN single point with band energies, 3 runs (14 atoms, 7×7×7 k-mesh, spin-polarised): from 21 s (bands at 18 k-points) to 35 s (bands at 101 k-points) on 16 vCPUs (AMD EPYC), summing to 77 s.", "Together these used 1.7 vCPU-hours."]}}